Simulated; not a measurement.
{"formula": "TiVSn4", "space_group": "I4/mcm", "property": "magnetic ordering temperature, exchange couplings and magnons", "method": {"name": "r²SCAN linear response, with a classical Monte Carlo", "program": "The DFT code and UppASD 6.0.2"}, "notes": ["The spins are turned slightly, with all the electrons free to relax, and the energy is mapped on E = −Σ J e·e over pairs of unit vectors, so a positive J favours parallel spins.", "The response is on a k-mesh of 432 points, with 132 empty bands and a smearing of 0.1 eV.", "The Curie–Weiss temperature is much rougher than an ordering temperature, and can have the wrong sign where couplings compete.", "A coupling's neighbours are the number of such pairs that an atom of its first site has, on average.", "The values leave out spin–orbit coupling.", "The remaining notes are on the crystal's structure and ground state.", "r²SCAN puts grey tin, the reference for Sn, about 0.1 eV per atom too far below white tin, the metal (against the real difference in Mehl et al., arXiv:2010.07168). So a metal's formation energy can be about 0.1 eV too high for each Sn atom, as our fit to measured intermetallics also finds, with a wide scatter. That changes its energy above the hull only where elemental Sn is a competing phase.", "r²SCAN can give a metal moments that are too large, or that the real one lacks, and can choose the wrong order."], "caution": "Some of these results are doubtful; see the notes after them.", "values": {"curie_temperature_K": 990, "mean_field_temperature_K": 1190, "curie_weiss_temperature_K": 1190, "model_keeps_the_order": true, "magnon_bandwidth_meV": 494, "mean_spins_within_spheres_μB": {"V": 1.84}, "chief_couplings": [{"pair": "V–V", "distance_Å": 4.8, "neighbours": 4, "J_meV": 33.9}, {"pair": "V–V", "distance_Å": 5.7, "neighbours": 2, "J_meV": 30.8}, {"pair": "V–V", "distance_Å": 6.78, "neighbours": 4, "J_meV": 7.8}, {"pair": "V–V", "distance_Å": 7.45, "neighbours": 8, "J_meV": 4.3}, {"pair": "V–V", "distance_Å": 8.86, "neighbours": 8, "J_meV": 2.6}, {"pair": "V–V", "distance_Å": 9.59, "neighbours": 4, "J_meV": 5.9}]}, "structure": {"cell": {"a": 6.782, "c": 11.398}, "sites": [["Ti", "4c", 0, 0, 0], ["V", "4a", 0, 0, 0.25], ["Sn", "16l", 0.1615, 0.6615, 0.1335]], "relaxed_in": "r²SCAN", "starting_structure": "a calculated one from the Alexandria database"}, "ground_state": {"method": "r²SCAN", "program": "dft", "energy_above_hull_meV_per_atom": 60, "magnetic_order": "ferrimagnetic"}, "notes_on_the_results": {"notes": ["In this calculation it is a metal. The moment on Ti (1.02 μB) counts as induced, and not as a spin.", "All of one atom's couplings add up to: V +308 meV. The model fades them out between 7 and 14 Å, and each sum is of the faded ones, though the chief couplings are given whole.", "In the model this order is stable against every small turn, so no spiral, canting or other order lies lower.", "The magnons are from linear spin-wave theory without anisotropy, and the stiffness D of ħω = Dq² is 5450 meV Å². That is an exchange stiffness A of 13 pJ/m. The stiffness is for the crystal's own net moment, which is 0.42 times the sum of the model's spins. With the two so far apart, neither stiffness is given as a value. The higher magnons would be broadened by the electrons' spin flips."]}, "run_times": {"this_property": ["r²SCAN single point (12 atoms, 75 k-points, spin-polarised, light settings): 16 s on 4 vCPUs (Intel Xeon).", "r²SCAN single point with exchange couplings (12 atoms, 432 k-points, spin-polarised): 30 min on 16 vCPUs (Intel Xeon).", "UppASD, classical Heisenberg Monte Carlo temperature scan with the model's ground state and spin waves (2 spins and 84 couplings per cell, supercells of some thousands of spins): 22 s on 16 vCPUs (AMD EPYC).", "Together these used 8.2 vCPU-hours."]}}